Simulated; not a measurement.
{"formula": "Pd3Te2", "space_group": "Cmcm", "property": "phonon-limited electrical resistivity", "method": {"name": "Harmonic phonons and their coupling to the electrons by linear response in r²SCAN, without spin–orbit coupling, and then the Boltzmann equation, whose result our own script scales to the converged plasma energy", "program": "dft", "known_error": "In our tests it gave 0.35 to 1.6 times the measured resistivities of 37 compounds, and typically 0.85 times."}, "notes": ["The mesh of phonons stands for a supercell 12 Å wide. The electrons' smearing of 0.4 eV, with which the phonons were calculated, can hide a weak charge-density wave. For the sums over the Fermi surface, the phonons and their coupling were interpolated onto a much denser mesh.", "The resistivity that is given without an axis is the inverse of the conductivity's mean over directions, the mean free path is a mean too, and the plasma energy a root mean square.", "The mean free path isn't scaled to the converged plasma energy, and its convergence with the mesh for the Fermi surface wasn't checked. With an eighth of the points on the mesh for the Fermi surface, the resistivity comes out within 1%, and the wire's differs by under 1%. The full mesh's density of states is within 3% of the converged one. The phonons' own mesh wasn't refined. At q = (0, 0, 0.5), q = (0, 1, 0), q = (0.5, 0.5, 0) and q = (0.5, 0.5, 0.5) in the reciprocal axes of the cell that is given, where a distortion would double the primitive cell, the phonons are merely interpolated, so an instability there could be missed.", "In our tests on 20 superconductors, λ in r²SCAN was typically 1.5 times the value inferred from experiment.", "The remaining notes are on the crystal's structure and ground state.", "A real form can lie above another if it is made at high pressure or temperature. DFT can also misrank two forms, as r²SCAN puts rutile above anatase, and hcp Co above bcc."], "structure": {"cell": {"a": 3.895, "b": 12.776, "c": 7.969}, "sites": [["Pd", "4c", 0, 0.4666, 0.25], ["Pd", "8f", 0, 0.3371, 0.5684], ["Te", "4a", 0, 0, 0], ["Te", "4c", 0, 0.2587, 0.25]], "relaxed_in": "r²SCAN", "starting_structure": "a calculated one from the Materials Project"}, "values": {"resistivity_300K_microohm_cm": 38, "resistivity_by_axis_300K_microohm_cm": {"a": 33, "b": 72, "c": 29}, "resistivity_rise_300K_percent_per_K": 0.34, "resistivity_77K_microohm_cm": 8.2, "resistivity_of_8nm_wire_along_best_of_three_axes_300K_microohm_cm": 38, "current_weighted_mean_free_path_300K_nm": 3.7, "drude_lifetime_300K_fs": 5.5, "electronic_thermal_conductivity_by_wiedemann_franz_300K_W_per_m_K": 19, "plasma_energy_eV": 4.8, "plasma_energy_by_axis_eV": {"a": 5.3, "b": 3.5, "c": 5.5}, "root_mean_square_fermi_speed_1e6_m_per_s": 0.58, "states_of_both_spins_at_fermi_level_per_eV_per_atom": 0.52, "electron_phonon_coupling_lambda": 0.74, "transport_electron_phonon_coupling": 0.76, "phonon_energy_below_which_half_of_the_transport_coupling_lies_meV": 8.8, "phonon_energy_below_which_half_of_the_resistivity_at_77K_lies_meV": 8.3}, "ground_state": {"method": "r²SCAN", "program": "dft", "energy_above_hull_meV_per_atom": 63, "magnetic_order": "none"}, "notes_on_the_results": {"notes": ["In μΩ cm, the resistivity is 1207 times the transport coupling, λ_tr, over the square of the plasma energy in eV, times 0.99 for how fully 300 K excites the phonons, and times 0.98 for the rest: the current favours the states that scatter least, and the bands change within kT of the Fermi level. The rise with temperature and the value at 77 K are by Ziman's formula, which at 77 K lay 10 to 80% above the full Boltzmann equation in our tests.", "The wire is a square one along c, the best of three directions at right angles, whose walls scatter every electron diffusely. Wires in other directions may differ: in our two tests on cubic metals, they gave up to 7% more in NiAl, and about twice as much in ReO₃.", "The remaining notes are on the crystal's structure and ground state.", "The crystal lies 63 meV per atom above another structure of this formula, one from OQMD in space group R32."]}, "run_times": {"this_property": ["r²SCAN single point (10 atoms, 48 k-points): 7 s on 4 vCPUs (Intel Xeon 6975P-C).", "r²SCAN single point (10 atoms, 540 k-points): 3 s on one H100 GPU.", "r²SCAN relaxation (10 atoms, 240 k-points, 4 steps): 12 s on 16 vCPUs (AMD EPYC).", "r²SCAN DFPT electron–phonon coupling with its ground state, Boltzmann resistivity and Eliashberg equations (10 atoms, 162 k-points, 6-point q-mesh, 3,072-point fine k- and q-mesh): 45 min on 60 vCPUs (Intel Xeon).", "Together these used 45 vCPU-hours and 3 s of an H100."]}}